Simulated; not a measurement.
{"formula": "Ca2MnF6", "space_group": "P4_2/mnm", "property": "electric field gradients and quadrupole couplings", "method": {"name": "r²SCAN+U (U = 1.7 eV on Mn)", "program": "dft", "known_error": "In our tests on 74 crystals, none a known magnet or with a U, 83 quadrupole couplings lay typically 10% from the measured ones, but small ones can be far off, and in four salts with nearly degenerate d orbitals Fe's Mössbauer splittings were mostly 1.6 to 3 times too large."}, "notes": ["The gradients are for atoms at rest. Vzz is the tensor's principal value of largest size. A coupling is the size of eQVzz/h, for the isotope's tabulated quadrupole moment Q (Stone, IAEA, INDC(NDS)-0833, 2021). A site's number counts its element's sites in the structure's order.", "The gradients are those of the magnetic state, whose order, uneven filling of the orbitals or slight distortion can give a site a gradient or an asymmetry that the structure's symmetry forbids. Where it makes a site's atoms differ, the largest is given. An NQR line leaves out the hyperfine field of that order, which would split it.", "The remaining notes are on the crystal's structure and ground state.", "In our tests on five chlorides and bromides, the gap in r²SCAN with a U was up to 1.5 eV too narrow. We have tested no fluoride, whose gap may be several eV too narrow.", "r²SCAN+U can choose the wrong magnetic order, or give one to a crystal that really has none."], "caution": "The crystal's structure or ground state is in some doubt; see the notes after the results.", "structure": {"cell": {"a": 5.075, "c": 10.419}, "sites": [["Ca", "4e", 0, 0, 0.3339], ["Mn", "2a", 0, 0, 0], ["F", "4f", 0.2961, 0.2961, 0], ["F", "8j", 0.3113, 0.3113, 0.3405]], "relaxed_in": "r²SCAN+U (U = 1.7 eV on Mn)", "starting_structure": "a calculated one from the Alexandria database"}, "values": {"sites": {"Ca": {"Vzz_1e21_V_per_m2": 2.54, "asymmetry": 0.27, "isotope": "43Ca", "quadrupole_coupling_size_MHz": 2.51, "highest_NQR_line_MHz": 0.534}, "Mn": {"Vzz_1e21_V_per_m2": 2.59, "asymmetry": 0.33, "Vzz_axis": "at right angles to c", "isotope": "55Mn", "quadrupole_coupling_size_MHz": 20.7, "highest_NQR_line_MHz": 6.07}, "F1": {"Vzz_1e21_V_per_m2": 3.88, "asymmetry": 0.73}, "F2": {"Vzz_1e21_V_per_m2": 3.25, "asymmetry": 0.65}}}, "ground_state": {"method": "r²SCAN+U", "program": "dft", "energy_above_hull_meV_per_atom": 60, "magnetic_order": "ferromagnetic", "kind_of_order_is_decided_in_this_method": false}, "notes_on_the_results": {"notes": ["By Löwdin's projections, Mn's d orbitals hold 5.18 electrons, and dxy + dx²−y² − (dxz + dyz)/2 − dz² is +0.01, with z along the axis of Vzz. These counts move charge from anions to cations, so they compare only between sites with like neighbours, and to about 0.03 electron. A positive imbalance makes Vzz more positive, but uneven p orbitals, which aren't counted, often outweigh it.", "The remaining notes are on the crystal's structure and ground state.", "The magnetic order is undecided, since the lowest states are too close to rank with confidence.", "The gap depends on the order: in r²SCAN+U and on the same k-points, another state, with opposed spins and no net moment, has a gap that is 0.24 eV wider."]}, "run_times": {"this_property": ["r²SCAN+U single point with electric field gradients (18 atoms, 144 k-points, spin-polarised): 71 s on 4 vCPUs (AMD EPYC).", "r²SCAN+U single point (18 atoms, 144 k-points, spin-polarised): 79 s on 4 vCPUs (AMD EPYC).", "Together these used 10 vCPU-minutes."]}}